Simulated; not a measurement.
{"property": "migration barrier of a dopant or an impurity", "host": "C", "host_structure": "diamond-cubic", "guest": "Sn", "defect": "interstitial Sn", "charge": 2, "unpaired_electrons": 0, "choice_of_charge": "A rough first look in r²SCAN tried the charges +4, +2 and 0, and set aside +4, for which it had no lowest form that held its carriers. This one was taken as the lowest of the rest over part of the gap. It needn't be the stable one at a given Fermi level.", "definition": "The highest point of the lowest path that was found on which the guest can travel without end in at least one direction, counted from the defect's lowest form (a form is a relaxed local minimum), at a fixed charge and spin. As for diffusion in equilibrium, the path needn't pass through that form, though a guest that starts there has to get out of it first. The guest may take a host atom's site while that atom stays beside it (within 3.3 Å for the lowest form, unless the path has a lower one, and about 4.7 Å on the way, or 0.3 Å more in the larger cell). It leaves out the energy to form the defect, and any trapping at others.", "method": "Plane-wave PAW DFT in our DFT code, on the host's r²SCAN lattice, with the supercell fixed and all atoms free. Forms were relaxed from many starts and joined by climbing-image elastic bands, in r²SCAN at 420 eV, in 128 sites with one mean-value k-point. The search then went on from its low forms and hops in 432 sites with the Γ point. In all it took 150 relaxations and 158 bands in r²SCAN. r²SCAN's barrier is from single points on the deciding structures, at 520 eV with one mean-value k-point. HSE06's adds to each of those the change from r²SCAN to HSE06 in the 128-site cell, where both relaxed the forms and the bands. HSE06 had no search of its own. The barrier has no spin polarisation. Single points at 420 eV, with the searches' k-points, then tested the lowest form and the highest saddle against r²SCAN's triplet and, if that lay under 2.5 eV above, against a start with opposite spins. Warnings about magnetism can come from those. A charged cell has a uniform background, and no correction, which would nearly cancel in a barrier. There is no zero-point, thermal, spin–orbit or added dispersion term.", "known_errors": "Against measured barriers of interstitials, r²SCAN missed 13 in covalent semiconductors, mostly silicon, by 0.11 eV on average (at worst 0.75 too low); 5 of H, Li and He in TiO₂, SnO₂ and In₂O₃ by 0.42 eV on average (at worst 1.15 too low); and 10 loosely measured ones, most in nitrides, by 0.43 eV on average (at worst 1.15 too low). HSE06 did about as well. None was of a halogen or in HfO₂, ZrO₂ or Al₂O₃, and a measured barrier can include trapping or be along a harder direction. The search can miss a lower form or path. A second one, with other random starts and twice the effort, moved 3 of 97 barriers by over 0.1 eV. VASP, on the same structures, came within 0.02 eV of 18 r²SCAN barriers of closed-shell defects in hosts with a gap, on average, and 0.11 at worst.", "doubts": ["Some of these results are doubtful; see the notes after them."], "migration_barrier_eV": {"r2SCAN": 4.26, "HSE06": 4.29}, "r2SCAN_barrier_is_for_travel": "in all three dimensions", "directions": {"about": "These are r²SCAN's as relaxed, and those by extent count from form A. Directions and planes are in the conventional cell, and stand for their equivalents, which together may span more dimensions than one path does. All but the lowest had a lighter search, and so are upper bounds.", "r2SCAN_barriers_by_extent_of_travel_eV": {"in all three dimensions": 4.23}, "if_it_never_rests_on_a_host_site": {"r2SCAN_barrier_eV": 2.1, "from_a_form_whose_r2SCAN_energy_is_eV": 2.36, "which_is": "Sn 0.8 Å from a site of C, with a displaced C atom 2.4 Å from it. Nearest to the guest are 8 C at 2.02 to 2.35 Å."}}, "path": {"about": "Structures and energies here are r²SCAN's as relaxed, before the final single points, and energies count from form A. A letter stands for all of a form's copies by symmetry, and a hop may be taken either way. Up to five of the lowest forms are listed, with those on the path. Other atoms than those named may lie well off their sites.", "forms": {"A": {"r2SCAN_energy_eV": 0.0, "is": "Sn on a site of C, with a displaced C atom 2.7 Å from it. Nearest to the guest are 4 C at 1.90 to 1.96 Å and 1 C at 2.20 Å."}, "B": {"r2SCAN_energy_eV": 0.05, "is": "Sn on a site of C, with a displaced C atom 3.1 Å from it. Nearest to the guest are 4 C at 1.89 to 2.02 Å and 1 C at 2.31 Å."}, "C": {"r2SCAN_energy_eV": 1.29, "is": "Sn on a site of C, with a displaced C atom 2.1 Å from it. Nearest to the guest are 5 C at 1.87 to 2.10 Å."}, "D": {"r2SCAN_energy_eV": 1.75, "is": "Sn on a site of C, with a displaced C atom 3.2 Å from it. Nearest to the guest are 4 C at 1.88 to 1.90 Å."}, "E": {"r2SCAN_energy_eV": 2.28, "is": "Sn on a site of C, with a displaced C atom 1.9 Å from it. Nearest to the guest are 5 C at 1.87 to 2.10 Å."}, "F": {"r2SCAN_energy_eV": 2.36, "is": "Sn 0.8 Å from a site of C, with a displaced C atom 2.4 Å from it. Nearest to the guest are 8 C at 2.02 to 2.35 Å."}, "G": {"r2SCAN_energy_eV": 3.31, "is": "Sn 0.8 Å from a site of C, with a displaced C atom 2.7 Å from it. Nearest to the guest are 6 C at 2.11 to 2.14 Å."}, "H": {"r2SCAN_energy_eV": 3.51, "is": "Sn 0.7 Å from a site of C, with a displaced C atom 2.0 Å from it. Nearest to the guest are 7 C at 1.88 to 2.26 Å."}}, "hops": [{"hop": 1, "between": ["A", "C"], "largest_moves": "C by 0.9 Å and C by 0.8 Å", "r2SCAN_energies_along_it_eV": [0.0, 1.18, 2.18, 1.7, 1.29]}, {"hop": 2, "between": ["C", "E"], "largest_moves": "C by 0.6 Å and C by 0.5 Å", "r2SCAN_energies_along_it_eV": [1.29, 1.45, 2.05, 2.41, 2.28]}, {"hop": 3, "between": ["H", "E"], "largest_moves": "C by 0.9 Å and Sn by 0.5 Å", "r2SCAN_energies_along_it_eV": [3.51, 4.23, 3.49, 2.53, 2.28], "is_the_highest": true}, {"hop": 4, "between": ["H", "F"], "largest_moves": "C by 1.2 Å and Sn by 0.6 Å", "r2SCAN_energies_along_it_eV": [3.51, 3.97, 4.2, 3.45, 2.36]}, {"hop": 5, "between": ["F", "G"], "largest_moves": "C by 0.9 Å", "r2SCAN_energies_along_it_eV": [2.36, 2.98, 3.62, 3.4, 3.31]}], "a_sequence_of_hops_that_repeats": [1, 2, 3, 4, 5, 5, 4, 3, 2, 1], "at_the_highest_saddle": "Nearest to the guest are 4 C at 1.83 to 1.95 Å and 1 C at 2.16 Å."}, "r2SCAN_as_relaxed_by_sites_in_the_supercell_eV": {"128": 4.79, "432": 4.23, "128, for the larger cell's form and saddle": 4.29}, "structures": {"about": "The cells are the host's r²SCAN ones. The atoms are those within 4.5 Å of the guest, in Å from it, as r²SCAN relaxed them. The saddle needn't lie beside the lowest form.", "space_group": "Fd-3m (227)", "conventional_cell_ang": [[3.56, 0.0, 0.0], [0.0, 3.56, 0.0], [0.0, 0.0, 3.56]], "supercell_ang": [[0.0, 10.68, 10.68], [10.68, 0.0, 10.68], [10.68, 10.68, 0.0]], "lowest_form": ["Sn 0.00 0.00 0.00", "C 1.21 1.08 0.98", "C -0.98 1.09 -1.21", "C 1.14 -1.09 -1.14", "C -0.97 -1.40 0.98", "C -1.51 0.53 1.50", "C -1.73 0.01 -1.96", "C 0.22 1.93 1.74", "C -1.74 1.93 -0.22", "C 1.96 0.01 1.73", "C -1.74 -1.97 -0.14", "C 0.14 -1.97 1.75", "C -1.82 -0.71 1.82", "C 0.09 1.83 -1.95", "C 1.95 1.83 -0.08", "C 0.12 -1.85 -1.93", "C 1.93 -1.85 -0.12", "C 1.91 -0.03 -1.91", "C -0.69 1.06 2.58", "C -2.58 1.06 0.68", "C -2.57 -0.92 -1.00", "C 1.00 -0.92 2.57", "C -0.76 2.74 0.76", "C 1.00 2.68 -1.00", "C -0.78 -0.91 -2.80", "C -0.78 -2.76 -1.02", "C 2.80 -0.91 0.78", "C 1.02 -2.76 0.78", "C 0.99 0.87 -2.79", "C 2.79 0.87 -0.99", "C -3.44 -0.01 -0.11", "C 0.11 -0.01 3.44", "C 0.12 3.59 -0.12", "C 0.11 -3.63 -0.11", "C 0.11 -0.02 -3.68", "C 3.68 -0.02 -0.11", "C -2.63 -2.81 0.77", "C -0.77 -2.81 2.63", "C 1.05 2.76 2.61", "C -2.61 2.76 -1.05", "C -2.61 0.88 -2.83", "C 2.83 0.88 2.61", "C -2.70 -1.11 2.71", "C -0.78 2.70 -2.83", "C 2.83 2.70 0.78", "C 1.00 -2.73 -2.81", "C 2.81 -2.73 -1.00", "C 2.80 -0.92 -2.80", "C -3.47 1.82 1.67", "C -1.67 1.82 3.47", "C -1.67 3.59 1.67", "C -3.46 -1.81 -1.89", "C 1.89 -1.81 3.46", "C -3.47 1.78 -1.91", "C 1.91 1.78 3.47", "C -3.54 -1.92 1.67", "C -1.67 -1.92 3.54", "C -1.69 -3.65 1.69", "C -1.68 3.60 -1.93", "C 1.93 3.60 1.68", "C -1.68 -3.62 -1.91", "C 1.91 -3.62 1.68", "C -1.67 -1.80 -3.68", "C 3.68 -1.80 1.68", "C -1.68 1.77 -3.69", "C 3.69 1.77 1.68", "C 1.89 3.55 -1.89", "C 1.89 -3.60 -1.89", "C 1.89 1.76 -3.67", "C 3.67 1.76 -1.89"], "highest_saddle": ["Sn 0.00 0.00 0.00", "C -0.98 1.33 -0.79", "C 1.33 -1.02 -0.77", "C -0.55 -0.69 1.72", "C 0.96 0.29 1.67", "C 0.95 1.51 1.23", "C -1.70 0.21 -1.56", "C 0.24 -1.75 -1.55", "C -1.63 -1.69 0.25", "C 2.03 0.10 -1.52", "C 0.14 2.02 -1.54", "C -0.71 -0.75 -2.39", "C -2.51 -0.72 -0.59", "C -1.71 2.04 0.30", "C -0.68 -2.56 -0.59", "C 2.06 -1.76 0.31", "C -1.62 0.19 2.23", "C 1.06 1.03 -2.37", "C 1.95 2.03 0.31", "C 0.24 -1.76 2.29", "C -2.50 1.05 1.21", "C 0.02 2.13 2.11", "C 2.83 1.01 -0.54", "C 1.09 -2.58 1.24", "C 2.11 -0.16 2.23", "C 1.04 2.88 -0.60", "C 0.18 0.14 -3.26", "C -0.82 2.95 1.20", "C 2.94 -0.88 1.23", "C -0.74 1.11 3.06", "C -3.38 0.15 0.33", "C 0.19 -3.44 0.33", "C 1.14 -0.92 3.19", "C -2.56 1.05 -2.42", "C 1.09 -2.60 -2.42", "C -2.46 -2.51 1.23", "C 3.74 0.11 0.34", "C 0.14 3.76 0.31", "C -0.73 2.88 -2.41", "C 2.90 -0.76 -2.40", "C -2.57 2.89 -0.58", "C 0.20 0.13 3.94", "C 2.91 -2.62 -0.57", "C -1.60 -1.64 -3.25", "C -2.51 -0.74 3.04", "C -3.39 -1.64 -1.47", "C -1.60 -3.44 -1.47", "C -0.71 -2.60 3.07", "C -1.62 1.94 -3.28", "C 1.98 -1.66 -3.27", "C -3.42 1.95 -1.48", "C 2.86 2.86 1.21", "C 1.96 1.92 -3.24", "C 1.98 -3.47 -1.48", "C -2.49 -2.53 -2.35", "C 2.86 0.97 3.00", "C 1.04 2.87 3.01", "C -3.37 -1.63 2.11", "C -0.72 1.04 -4.15", "C -1.59 -3.44 2.12", "C -1.63 3.74 -1.48", "C 1.08 -0.76 -4.14", "C 3.76 -1.67 -1.47", "C 3.73 1.91 -1.44", "C -3.39 1.93 2.11", "C -4.28 1.04 -0.57", "C 1.95 3.73 -1.47", "C -4.27 -0.74 1.22"]}, "notes_on_the_results": {"doubts": ["r²SCAN's barrier changed by -0.55 eV from the smaller supercell to the larger, so it may not be converged in the cell's size.", "In r²SCAN a form with the displaced host atom further from the guest, or the host further rearranged, lies up to 0.5 eV below the lowest compact form. It isn't the zero here, so the barrier may be too low by that much, or the defect may break up before it travels."]}, "warnings_in_any_run_including_those_set_aside": {"cutoff_below_recommended": "The cutoff of 420 eV is below the recommended 500 eV.", "neb_end_point": "The last end point is at least 2.863 eV higher than another geometry on the same side of the energy maximum, so the barrier from this end point is underestimated.", "barrier_in_doubt": "The path is highest at an end point, so it has no barrier, to the accuracy of force_tolerance.", "lost_moment": "An atom or the cell lost its initial magnetic moment.", "gap_may_close": "At the last end point: The band gap may be spurious or overestimated because this calculation uses exact exchange with too few k-points."}, "run_times": ["a first look at one charge, with several r²SCAN relaxations side by side, in our DFT code (129 atoms): 114 s on 16 vCPUs (AMD EPYC).", "a stretch of the search, which is many r²SCAN relaxations and elastic bands, in our DFT code, 4 runs (129 to 433 atoms): 1,357 to 6,944 s each on 16 vCPUs (AMD EPYC).", "r²SCAN single point, in our DFT code, 2 runs (129 atoms): 16 s each on 16 vCPUs (AMD EPYC).", "r²SCAN single point, at the higher cutoff and on the finer mesh, in our DFT code, 4 runs (433 atoms): 75 to 82 s each on 16 vCPUs (AMD EPYC).", "relaxations in r²SCAN and then in HSE06, in our DFT code, 2 runs (129 atoms): 80 to 85 s each on 16 vCPUs (AMD EPYC).", "elastic bands in r²SCAN and then in HSE06, with their ends' relaxations, in our DFT code, 2 runs (129 atoms): 313 to 509 s each on 16 vCPUs (AMD EPYC).", "HSE06 single point, in our DFT code (129 atoms): 41 s on 16 vCPUs (AMD EPYC).", "r²SCAN single points that test a closed shell against spin-polarised states, in our DFT code (433 atoms): 278 s on 16 vCPUs (AMD EPYC).", "r²SCAN and HSE06 single points that test a closed shell against spin-polarised states, in our DFT code, 2 runs (129 atoms): 227 to 250 s each on 16 vCPUs (AMD EPYC)."]}